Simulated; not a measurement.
{"formula": "PdS", "space_group": "P4_2/m", "property": "point defect", "of": {"defect": "P on S's site"}, "method": {"name": "HSE06 supercell at one k-point, with the atoms held where r²SCAN left them after a search in PBEsol, and corrected for its size", "program": "VASP 6.6.1, with our DFT code for the band gap and the permittivities, and pydefect 0.10.1 for the correction", "known_error": "Only two deep acceptors' levels were checked, which were 0.06 and 0.13 eV deeper than measured."}, "notes": ["Only the nearest neighbours are listed, so longer bonds may be left out."], "caution": "Some of these results are doubtful; see the notes after them.", "values": {"host_band_gap_eV": 0.85}, "structure": {"cell": {"a": 6.474, "c": 6.636}, "sites": [["Pd", "2c", 0, 0.5, 0], ["Pd", "2e", 0, 0, 0.25], ["Pd", "4j", 0.4681, 0.2573, 0], ["S", "8k", 0.193, 0.3079, 0.2287]], "relaxed_in": "r²SCAN", "starting_structure": "a measured one from the Crystallography Open Database"}, "ground_state": {"method": "r²SCAN", "program": "our DFT code", "energy_above_hull_meV_per_atom": 0, "magnetic_order": "none"}, "notes_on_the_results": {"notes": ["Charges from +1 to −1 were calculated, in a supercell of 64 atoms whose images lie 11.3 Å apart. There, at one mean-value k-point, away from Γ, VASP relaxed seven defect structures with PBEsol, and then, with r²SCAN, the best at each charge that the defect held. A relaxation stops, often at its first step in the second functional, once it is predicted to gain under 4 meV more in the first or 8 meV in the second, and that gain is counted. One that runs out of steps may have up to 50 meV left. The size correction (after Kumagai and Oba) uses a static permittivity of 18 to 20 by axis, from our DFT code's perturbation theory with r²SCAN. That functional gives this crystal a direct gap of only 0.29 eV, so the permittivity is a rough one, from a coarse k-mesh that avoids the points of high symmetry.", "VASP then ran HSE06 on three of the defect's structures and on the perfect cell, with the atoms held. Those are the states that were stable in r²SCAN or might become so, and the hybrid hasn't tested any other charge. The valence-band top is the perfect cell's highest level, moved by r²SCAN's step from its k-point to the true top, and the gap of 0.9 eV is HSE06's by our DFT code.", "As the Fermi level rises through the gap, the defect's charge goes from +1 to 0, then −1. (+1/0) lies 0.42 eV above the valence-band top and 0.43 eV below the conduction-band bottom. (0/−1) lies 0.58 eV above the valence-band top and 0.28 eV below the conduction-band bottom.", "Counting from the valence-band top, the study from r²SCAN's energies, in the same gap, has (+1/0) at 0.67 eV; (0/−1) at 0.79 eV.", "At a charge of −1, it has 4 Pd at 2.30 to 2.33 Å, where S had 4 Pd at 2.33 to 2.36 Å. At a charge of 0, with one unpaired electron and 59% of the atoms' spin on two Pd, one P and one S, it has 4 Pd at 2.28 to 2.34 Å, where S had 4 Pd at 2.33 to 2.36 Å. At a charge of +1, it has 4 Pd at 2.26 to 2.36 Å, where S had 4 Pd at 2.33 to 2.36 Å.", "Not every starting structure settled in the search for a distortion that traps an electron at a charge of +1, so a lower state at a charge of 0 may have been missed.", "The charge 0 is stable by only 0.08 eV, which is within this method's error, so it may not be stable at all.", "The remaining notes are on the crystal's structure and ground state.", "In r²SCAN, a gap as narrow as this crystal's is often half the real one, or less."]}, "run_times": {"this_property": ["Our DFT code, r²SCAN single point (16 atoms, 36 k-points): 7 s on 4 vCPUs (Intel Xeon 6975P-C).", "Our DFT code, HSE06 single point with band energies (16 atoms, 54 k-points, bands at 4 k-points): 82 s on 16 vCPUs (AMD EPYC).", "Our DFT code, HSE06 single point (16 atoms, 54 k-points): 77 s on 16 vCPUs (Intel Xeon).", "Our DFT code, r²SCAN single point with band energies (16 atoms, 5×5×5 k-mesh, bands at 4 k-points): 16 s on 4 vCPUs (Intel Xeon Platinum 8488C).", "Our DFT code, r²SCAN DFPT permittivity and Born charges with their ground state (16 atoms, 32 k-points): 11 min on 4 vCPUs (Intel Xeon Platinum 8488C).", "Our DFT code, r²SCAN DFPT Γ-point phonons with their ground state (16 atoms, 32 k-points): 68 min on 4 vCPUs (Intel Xeon Platinum 8259CL).", "pydefect, finite-size charge corrections, 8 runs: 2 s each on 4 vCPUs, summing to 16 s.", "Its runs, timed or not, include those on the perfect crystal, and the semilocal search for the defect's structures."]}}